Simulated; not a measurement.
{"film": "amorphous In–Ga–Zn oxide (In:Ga:Zn = 1:3:2)", "defect": "one H in an oxygen vacancy", "method": "Plane-wave PAW DFT in VASP 6.6.1, with the potentials In_d, Ga_d_GW, Zn, O and H, at 450 eV, in a periodic amorphous cell of about 72 metal atoms, made self-consistent at the one k-point (¼, ¼, ¼). Each run begins with a rough one in PBEsol, which in a charged cell gives a BRMIX warning, as it starts from neutral atoms. Every run is a single point at a structure that r²SCAN relaxed in our DFT code, in a cell that a learned potential had quenched. A defect's structure is a minimum from a search about one site. It needn't be the lowest there, nor its charge the stable one. The cell has one defect for about 100 O, and a uniform background cancels any charge. Its O are matched to the perfect film's by the least movement, which also names any vacant site, and a distance from the defect is from the nearest of that site and its H. r²SCAN and LAK are meta-GGAs, and HSE06 is a screened hybrid. A shift is a core electron's binding energy, as XPS sees it, less its element's mean in the perfect cell. An initial-state shift has no hole, and is that of the depth of r²SCAN's 1s level, for the metals too. A shift with the hole comes from the cost in total energy of taking an electron from one atom's O 1s, In 3d, Ga 2p or Zn 2p shell and out of the cell, while the valence electrons relax, without spin, and the atoms and the other core electrons are held. That cost less the 1s level's depth is set against its mean over eight O, or two atoms of that metal, drawn at random from the perfect cell, and the difference is added to the initial-state shift. A defect's cell is aligned with the perfect one on the levels of the half of the atoms that lie furthest from the defect. The atoms described are any hydroxyl's O, the nearest metal to any H on metal and, where electrons are trapped, the nearby metal or pair of metals whose spheres gain most s electrons in r²SCAN. Beside an H, those must also match the metals that hold the electrons in our DFT code. If that leaves no O or no metal, the most changed one is added, which is that within 4 Å whose 1s level the defect moves most, up or down. In, Ga and Zn count as bonded to O within 2.65, 2.35 and 2.5 Å, and to H within 2.45, 2.2 and 2.25, and H to O within 1.3.", "film's_making": "The film is modelled by 8 cubic, periodic and stoichiometric cells of 168 atoms, with no surface and no hydrogen of their own. A learned potential cooled each from a melt, at 10 K/ps from 1,900 to 700 K, at no pressure. r²SCAN relaxed the cells to zero pressure, though a cube keeps a shear stress of about 1 GPa, and aged them: it put a vacancy (neutral, and +2) or a proton at each O, or a hydride beside each metal atom, relaxed, undid that and relaxed again, and kept any form that was over 0.04 eV lower with no O–O or metal–metal bond. A wider search can still find lower ones. A sputtered or ALD film isn't made so, and its structure may differ.", "known_errors": "An initial-state shift can have the wrong sign beside a defect: in our first 450 or so defects, r²SCAN's hole added 0.4 to 1.0 eV at a hydroxyl, and took 0.3 to 1.0 eV from a metal with trapped electrons, 0.2 ± 0.1 from a hydride's metal and 0.1 ± 0.2 from an O beside a vacancy. Beside a charged defect that was alone, with no free carriers, the shifts would be roughly 0.2 eV higher for each positive charge and lower for each negative one, which can be 100% of them, and that isn't added. The few drawn atoms leave the zero of the shifts with a hole unsure by about 0.04 eV, or 8% of a shift of 0.5 eV. In five defects' cells, a cutoff of 600 eV or four k-points moved r²SCAN's shifts by at most 0.01 eV, or 2% of their mean size. Between gases, such shifts were within about 5% of those of PySCF with all electrons, though each metal had only two or three gases. No larger cell was tried, and no second code has repeated a film.", "lab_check": "Against hydroxyls' measured O 1s shifts in eight crystalline hydroxides and oxyhydroxides, r²SCAN's were 14% (0.16 eV) off on average, mostly too small, which passes our bar of 25%. LAK's and HSE06's were 12% off. In amorphous InGaZnO₄, ZnGa₂O₄ and ZnAl₂O₄, seven separations of O 1s from a metal's line, less the same in that metal's own oxide, were 92% (0.23 eV) off in r²SCAN, which misses that bar, though the sources themselves scatter by 0.1 to 0.3 eV. The shifts of metal–metal bonds in GaSe and InSe had the right sign and were 33% too small, but are too few for a test. No shift at a vacancy or a hydride was checked.", "series": "XPS shifts: single H atoms in oxygen vacancies in amorphous In–Ga–Zn oxide (In:Ga:Zn = 1:3:2)", "cell": {"name": "cell 1, site 116", "atoms_with_no_defect": "In12 Ga36 Zn24 O96", "side_Å": 12.82, "film's_density_g/cm³": 5.48}, "charge": "−1", "hydrogen_is": "H on metal", "metals_about_the_vacant_site_in_the_perfect_film": "InGa3", "atoms_within_4_Å_of_the_defect_or_described_below,_by_their_numbers_in_this_cell,_xyz_in_Å": "the vacant site: -0.27 0.58 -0.14; H 167: 0.00 0.00 0.00; Ga 21: -0.14 -0.72 -1.39; In 5: -1.56 2.31 -0.56; Ga 15: -1.53 0.85 1.64; Ga 34: 1.89 1.27 -0.99; O 132: 0.79 2.70 -0.71; O 154: 2.42 0.27 0.47; O 136: -1.57 0.01 -2.27; Ga 46: 1.64 -0.10 2.05; O 137: -1.86 -0.95 1.63; O 98: 0.12 -2.50 -0.98; O 163: 1.18 0.22 -2.42; Zn 49: -0.81 -2.44 0.92; O 145: 0.22 0.99 2.55; O 164: 0.86 -1.83 2.18; O 96: -1.37 2.81 -2.91; In 4: -0.47 0.89 -3.93; O 74: 3.13 -1.91 -1.33; Ga 47: 1.87 -3.23 -1.25; O 91: -3.48 2.55 -1.41; O 126: -1.45 4.37 0.15", "about_this_form": ["Its H is bonded as at charge +1, and metals nearby trap the two further electrons. Except in Ga-rich films with no In, such forms nearly always lie over their site's form at +1 in HSE06, even with the Fermi level at the conduction edge.", "The film doesn't go back once this defect is undone, so its changes include a lasting rearrangement."], "atoms": [{"line": "O 1s of atom 91", "is": "the most changed O within 4 Å", "neighbours_(and_how_many_O_each_metal_has)": "Ga at 1.79 Å (4 O), Zn at 1.87 Å (5 O), In at 2.12 Å (4 O)", "from_the_defect_Å": 3.97, "in_the_perfect_film": "Ga at 1.82 Å (4 O), Zn at 1.85 Å (4 O), In at 2.17 Å (6 O)", "moved_from_there_Å": 0.46, "initial-state_shift_in_r²SCAN_eV": -0.75, "of_which_the_change_from_the_perfect_film_eV": -0.47, "shift_with_the_hole_eV": {"r²SCAN": -0.72, "LAK": -0.74, "HSE06": -0.76}}, {"line": "Ga 2p of atom 21", "is": "the nearest metal to an H on metal", "neighbours": "O at 1.83, 1.85 and 1.92 Å; H at 1.57 Å; nearest metal Ga at 2.88 Å", "from_the_defect_Å": 1.57, "in_the_perfect_film": "O at 1.81, 1.82, 1.87 and 1.91 Å; nearest metal Ga at 2.85 Å", "moved_from_there_Å": 0.19, "initial-state_shift_in_r²SCAN_eV": 0.03, "of_which_the_change_from_the_perfect_film_eV": -0.12, "shift_with_the_hole_eV": {"r²SCAN": -0.19, "LAK": -0.19, "HSE06": -0.22}}, {"line": "In 3d of atom 5", "is": "a metal with a share of the trapped electrons", "neighbours": "O at 2.12, 2.18, 2.38 and 2.42 Å; nearest metal Ga at 2.64 Å", "from_the_defect_Å": 2.2, "in_the_perfect_film": "O at 2.16, 2.17, 2.17, 2.22, 2.25 and 2.30 Å; nearest metal Ga at 3.02 Å", "moved_from_there_Å": 0.26, "s_electrons_gained_in_r²SCAN": 0.15, "initial-state_shift_in_r²SCAN_eV": 0.11, "of_which_the_change_from_the_perfect_film_eV": -0.03, "shift_with_the_hole_eV": {"r²SCAN": -0.32, "LAK": -0.28, "HSE06": -0.38}}, {"line": "Ga 2p of atom 15", "is": "a metal with a share of the trapped electrons", "neighbours": "O at 1.83, 1.97 and 2.02 Å; nearest metal In at 2.64 Å", "from_the_defect_Å": 2.2, "in_the_perfect_film": "O at 1.79, 1.82, 1.86 and 1.86 Å; nearest metal Ga at 3.01 Å", "moved_from_there_Å": 0.61, "s_electrons_gained_in_r²SCAN": 0.09, "initial-state_shift_in_r²SCAN_eV": 0.1, "of_which_the_change_from_the_perfect_film_eV": 0.15, "shift_with_the_hole_eV": {"r²SCAN": -0.41, "LAK": -0.42, "HSE06": -0.43}}], "other_atoms_within_4_Å": {"columns": "the atom (and its neighbours), its distance from the defect in Å, its initial-state shift in r²SCAN, and the change in that from the perfect film, in eV", "rows": ["Ga 34 (4 O, was 5 O) 2.42 0.24 0.05", "O 132 (InGa2) 2.44 0.30 0.08", "O 154 (Ga2Zn) 2.48 0.00 0.12", "O 136 (InGaZn) 2.56 -0.21 0.05", "Ga 46 (4 O) 2.63 0.36 0.04", "O 137 (GaZn2) 2.65 -0.56 -0.43", "O 98 (Ga2Zn) 2.69 0.35 -0.29", "O 163 (InGa2Zn) 2.70 0.40 0.05", "Zn 49 (5 O) 2.73 0.08 -0.07", "O 145 (Ga3) 2.74 0.53 -0.27", "O 164 (Ga2Zn2) 2.98 0.82 0.05", "O 96 (In3Ga) 3.72 -0.10 -0.30", "In 4 (6 O) 3.81 0.13 -0.05", "O 74 (GaZn2) 3.90 -0.23 0.03", "Ga 47 (4 O) 3.94 0.19 -0.05", "O 126 (InZn3) 3.98 -0.18 -0.02"]}, "initial-state_shifts_in_r²SCAN_of_the_cell's_95_O": {"mean_change_from_the_perfect_film_of_the_12_within_4_Å_eV": -0.12, "greatest_eV": {"here": 1.0, "at_the_same_sites_in_the_perfect_film": 0.8}, "number_over_+0.8_eV": {"here": 2, "at_the_same_sites_in_the_perfect_film": 0}}, "rough_addition_to_the_shifts_beside_the_defect_if_it_were_alone,_with_no_background_or_free_carriers,_as_a_point_charge_in_the_film's_calculated_static_permittivity_eV": -0.23, "mean_seconds_for_one_hole_on_16_vCPUs,_with_the_last_two_starting_from_r²SCAN's_orbitals": {"the start in PBEsol": 272, "r²SCAN": 448, "LAK": 486, "HSE06": 2962}, "run_times": ["r²SCAN ground state, with core levels and field gradients, in VASP, 2 runs (168 atoms): 688 to 764 s each on 16 vCPUs (AMD EPYC).", "single points with a core hole in r²SCAN, then LAK, then HSE06, in VASP, 4 runs (168 atoms): 2,805 to 5,104 s each on 16 vCPUs (AMD EPYC).", "LAK ground state, with core levels and field gradients, in VASP (168 atoms): 950 s on 16 vCPUs (AMD EPYC).", "HSE06 ground state, with core levels and field gradients, in VASP (168 atoms): 3,806 s on 16 vCPUs (AMD EPYC)."]}